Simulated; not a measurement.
{"formula": "ThSi", "space_group": "Pnma", "property": "surface energy and work function", "of": {"face": "(1 0 0)", "termination": "Th, with Si at 1.14 Å beneath it as cut"}, "method": {"name": "r²SCAN on a slab", "program": "dft", "known_error": "In our r²SCAN tests, work functions were 0.2 eV too low on average and up to 0.7 (37 faces of 16 crystals), and five elements' mean surface energies within 21% of measurement; compounds' are untested."}, "notes": ["The surface stress is rough: in our test on one face of a metal, it went from 0.8 to 1.9 N/m with the mesh and the thickness.", "The cut breaks 24.6 Th–Si (3.06 to 3.22 Å) and 16.4 Th–Th (3.78 Å) bonds per nm², for the two new faces together.", "The slab is bare and stoichiometric. A learned potential (PET-OMat) chose its cut and starting positions, from which r²SCAN relaxed it. A reconstruction may have been missed, and no other thickness was tried.", "The values leave out spin–orbit coupling."], "caution": "The crystal's structure or ground state is in some doubt; see the notes after the results.", "values": {"surface_energy_J_per_m2": 1.74, "work_function_eV": 2.69, "tensile_surface_stress_averaged_over_directions_N_per_m": 2.0, "outer_atoms_move_out_from_slab_middle_A": {"Th": -0.26}}, "structure": {"cell": {"a": 7.99, "b": 4.127, "c": 5.917}, "sites": [["Th", "4c", 0.18, 0.25, 0.1236], ["Si", "4c", 0.0379, 0.25, 0.6262]], "relaxed_in": "r²SCAN", "starting_structure": "a measured one from the Crystallography Open Database", "slab": {"atoms": 16, "thickness_A": 16.0, "surface_cell": {"a": 4.13, "b": 5.92, "gamma": 90.0}}}, "ground_state": {"method": "r²SCAN", "program": "dft", "energy_above_hull_meV_per_atom": 0, "magnetic_order": "none"}, "notes_on_the_results": {"notes": ["The remaining notes are on the crystal's structure and ground state.", "Only estimates put some other structures of this formula higher, so one may still be lower. They rest partly on a stored DFT result in the DFT code's r²SCAN, and partly on a structure that a learned potential relaxed, and DFT didn't."]}, "run_times": {"this_property": ["The learned potential PET-OMat, first guess at the structure, which DFT may not use (8 atoms): 9 s on 4 vCPUs (AMD EPYC).", "The learned potential PET-OMat, screening and relaxations of candidate slabs, 3 runs (at most 112 atoms): from 27 s (1 face) to 79 s (13 faces) on 16 vCPUs (Intel Xeon), summing to 2.4 min.", "r²SCAN relaxation in a fixed cell (24 atoms, 45 k-points, cell with vacuum, 5 steps): 69 s on 4 vCPUs (AMD EPYC).", "r²SCAN single point, 2 runs: 19 s (8 atoms, 1,078 k-points) and 2.3 min (24 atoms, 98 k-points, cell with vacuum) on 4 vCPUs.", "r²SCAN relaxation in a fixed cell, 4 runs (cell with vacuum): from 27 s (16 atoms, 63 k-points, 5 steps) to 2.1 min (48 atoms, 18 k-points, 6 steps) on 16 vCPUs (AMD EPYC), summing to 3.7 min.", "r²SCAN single point, 7 runs: from 9 s (8 atoms, 1,260 k-points) to 1.8 min (48 atoms, 42 k-points, cell with vacuum) on 16 vCPUs (AMD EPYC), summing to 4.7 min.", "Together these used 3.1 vCPU-hours.", "These runs were for 5 cuts of its faces together."]}}